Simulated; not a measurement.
{"material": "amorphous Sb₅₀Ge₁₇Se₃₃", "family": "infrared chalcogenide glasses", "design": {"base": "Sb", "second": "Ge", "second_percent": 17, "third": "Se", "third_percent": 33, "fourth": null, "fourth_percent": 0}, "nominal_atomic_percent": {"Ge": 17.0, "Sb": 50.0, "Se": 33.0}, "method": "A learned potential (a NEP) cooled 6 melts of about 100 atoms (starting temperature 1200 K) at 0.7 K/ps, under 0.3 GPa, and another, PET-MAD, annealed them. r²SCAN+rVV10 then relaxed each glass's atoms and volume at 0 K. The melts were cooled under a load, which was chosen to bring six trial glasses near their measured densities. So fast a quench leaves more disorder than a real glass has, and the composition may really crystallise or unmix. The cells were relaxed in r²SCAN+rVV10 at one k-point, without spin, first by VASP and then more tightly by our DFT code, which moved a cell's atoms by up to 0.71 Å. The density, the neighbours, the spectrum and HSE06's levels are our DFT code's, of the cells as it left them. The moduli, the formation energy and any dielectric constant are VASP's, of the cells as VASP had left them. A cell counts as relaxed if no force is over 0.15 eV/Å. A learned potential proposes how the ions follow a strain or a field, and directions in which it slides are pinned. That can leave one cell's modulus a fifth too high. The moduli are Voigt's averages, an upper bound. Neighbours are counted within 0.4 Å of the sum of their covalent radii but not across four-membered rings, and their means are over the atoms. The mean bond length averages each kind of bond's median. The formation energy is from the elements' crystals and molecules, whose runs had their own cutoff and k-meshes, with no correction. The electrons' responses are plain r²SCAN's. The spectrum is our DFT code's, of independent electrons on a 2×2×2 mesh, with the empty bands raised by HSE06's shift. Tauc's line is fitted where α is 100,000 to 400,000 per cm. The index is at 1550 nm, from that spectrum alone. The index leaves out the defects' absorption, below the Tauc gap or under 0.25 eV in r²SCAN. A nearly gapless cell's index can be a fifth from the others'. In plain r²SCAN the mean gap of the cells is 0.45 eV at Γ, but 0.23 eV on the spectrum's mesh, so a gap at Γ can overstate a cell's band gap.", "check_against_measurements": {"summary": "Against measurements on chalcogenide films and glasses, this method's mean error, and its root-mean-square error in a change, were: density 3% low and 4% (32 cases, and 1 with no value); Young's modulus 14% low and 20% (32 cases); index 7% high and 11% (18 cases); dielectric constant κ 4% high and 24% (8 cases, and 2 with no value); Tauc gap 22% low and 29% (27 cases). Over amorphous materials of all sorts, they were 1% high and 2% for 50 bond lengths, and 1% high and 13% for 53 coordination numbers. Between like materials the Tauc gap did no better than predicting no change. There were too few cases to judge dielectric constant κ. No formation energy or thermal conductivity was compared. The check didn't have our DFT code's relaxation, spectra and levels, so the errors with those are untested.", "properties": {"density": {"bar": "met", "least_change_taken_as_resolved": "10%"}, "Young's modulus": {"bar": "missed, with an error in a change of 20%, against a bar of 13% and 44% for predicting no change", "least_change_taken_as_resolved": "22%"}, "refractive index": {"bar": "missed, with an error in a change of 11%, against a bar of 3.5% and 22% for predicting no change", "least_change_taken_as_resolved": "13%"}, "mean bond length": {"bar": "missed, with an error in a change of 2.7% among films, against a bar of 2% and 22% for predicting no change", "least_change_taken_as_resolved": "4%"}, "mean coordination number": {"bar": "missed, with an error in a change of 13% (15% among films), against a bar of 10% and 69% for predicting no change", "least_change_taken_as_resolved": "17%"}}, "failed": {"Tauc gap, between like materials": "an error in a change of 29%, against a bar of 9% and 24% for predicting no change"}}, "density_g_per_cm3": {"mean": 5.501, "standard_error": 0.021, "cells": 6}, "youngs_modulus_gpa": null, "refractive_index": {"mean": 4.619, "standard_error": 0.058, "cells": 6}, "tauc_gap_ev": {"mean": 0.519, "standard_error": 0.042, "cells": 6}, "mean_coordination": {"mean": 2.903, "standard_error": 0.014, "cells": 6}, "mean_bond_length_angstrom": {"mean": 2.68, "standard_error": 0.002, "cells": 6}, "formation_energy_ev_per_atom": {"mean": -0.027, "standard_error": 0.002, "cells": 6}, "reuss_lower_bound_on_youngs_modulus_gpa": null, "neighbours": {"Ge": {"Ge": {"number": 0.373, "median_distance_angstrom": 2.5}, "Sb": {"number": 1.52, "median_distance_angstrom": 2.699}, "Se": {"number": 1.99, "median_distance_angstrom": 2.408}}, "Sb": {"Ge": {"number": 0.517, "median_distance_angstrom": 2.699}, "Sb": {"number": 1.887, "median_distance_angstrom": 2.905}, "Se": {"number": 0.703, "median_distance_angstrom": 2.641}}, "Se": {"Ge": {"number": 1.025, "median_distance_angstrom": 2.408}, "Sb": {"number": 1.066, "median_distance_angstrom": 2.641}}}, "spectrum": {"note": "Near and below the gap it includes the defect states that so fast a quench leaves. There one cell's transition can dominate, and so coarse a mesh can exaggerate it. Points that those lowest transitions dominate are left out.", "photon_energy_ev": [1.0, 1.5, 2.0, 2.5, 3.0, 3.5], "epsilon_2": [7.701, 12.57, 15.925, 16.856, 17.004, 15.935]}, "each_cells_hse06_gap_between_levels_at_gamma_ev": [0.529, 0.913, 0.391, 0.559, 0.508, 0.802], "hse06_shift_of_the_spectrum_ev": 0.241, "each_cells_refractive_index": [4.421, 4.586, 4.66, 4.74, 4.811, 4.528], "notes_on_the_results": {"why_null": "Values of youngs_modulus_gpa and reuss_lower_bound_on_youngs_modulus_gpa that aren't known to be sound are left out.", "remarks": ["Cell 1 gave no response to a field. As VASP had left it, its ε∞ was very uneven or far too large, as a level in the gap can make it, and is left out.", "Cell 2 gave no response to a field. As VASP had left it, its Born charges missed their sum rule by over 0.1 e an atom, as a stalled run's can, and it is left out.", "Cell 3 gave no response to a field. As VASP had left it, its gap in r²SCAN is under 0.25 eV, which is too narrow for a finite field.", "Cell 4 gave no response to a field. As VASP had left it, its gap in r²SCAN is under 0.25 eV, which is too narrow for a finite field.", "HSE06's highest filled and lowest empty levels at Γ may be a defect's.", "HSE06's shift is how much further apart it puts the six levels on each side of the gap, on average, than r²SCAN does.", "Tauc's line is fitted to the cells' mean r²SCAN spectrum of independent electrons, raised by HSE06's shift, where α is 100,000 to 400,000 cm⁻¹.", "The cells that have a spectrum have a mean density of 5.501 g/cm³.", "These cells' mean spectrum absorbs at the index's wavelength (α is about 50,000 cm⁻¹), so that figure is the real part."]}, "run_times": ["melt and quench on a learned NEP in LAMMPS, and an anneal on PET-MAD-S 1.6, 6 runs (100 atoms): 743 to 1,254 s each on 4 vCPUs (AMD EPYC, Intel Xeon).", "r²SCAN+rVV10 relaxation in our DFT code, 6 runs (100 atoms): 69 to 183 s each on 8 vCPUs (AMD EPYC, Intel Xeon).", "r²SCAN optical spectrum and HSE06 levels in our DFT code, 6 runs (100 atoms): 121 to 375 s each on 16 vCPUs (AMD EPYC, Intel Xeon)."]}